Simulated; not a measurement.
{"formula": "Cu6Zn3Sn3Se4S8", "space_group": "Cm", "property": "self-trapping of a carrier as a small polaron", "of": {"carrier": "electron"}, "method": {"name": "r²SCAN supercell at one k-point, searched from several distortions in PBEsol, with the carrier's self-interaction avoided by taking its energy from an orbital of the distorted, neutral cell and its forces from a run with a twentieth of it, and corrected for the cell's size", "program": "VASP 6.6.1, with our DFT code for the permittivities, and pydefect 0.10.1 for the correction", "known_error": "In 34 cases in oxides and halides, of which only three were free holes, it agreed with measurement on whether a carrier traps itself."}, "notes": ["Only a few of the crystal's bonds and sites were distorted, so a trap elsewhere isn't ruled out.", "The values leave out spin–orbit coupling.", "The remaining notes are on the crystal's structure and ground state.", "r²SCAN puts Cu's and Ag's filled d levels too high, so such a compound's gap is typically 0.6 to 1.1 eV too narrow, and can close."], "caution": "The crystal's structure or ground state is in some doubt; see the notes after the results.", "structure": {"cell": {"a": 7.799, "b": 7.742, "c": 17.033, "beta": 103.3}, "sites": [["Cu", "4b", 0, 0.2345, 0], ["Cu", "4b", 0.1628, 0.2498, 0.3289], ["Cu", "4b", 0.3354, 0.2361, 0.6698], ["Zn", "2a", 0.1785, 0, 0.8422], ["Zn", "2a", 0.507, 0, 0.5133], ["Zn", "2a", 0.8412, 0, 0.1723], ["Sn", "2a", 0.0023, 0, 0.5086], ["Sn", "2a", 0.3323, 0, 0.1702], ["Sn", "2a", 0.6662, 0, 0.8401], ["Se", "2a", 0.2189, 0, 0.4168], ["Se", "2a", 0.5495, 0, 0.0791], ["Se", "2a", 0.695, 0, 0.4161], ["Se", "2a", 0.8852, 0, 0.7499], ["S", "2a", 0.0335, 0, 0.084], ["S", "2a", 0.3686, 0, 0.7529], ["S", "4b", 0.0493, 0.2551, 0.5973], ["S", "4b", 0.2141, 0.2437, 0.9275], ["S", "4b", 0.3772, 0.2565, 0.2578]], "relaxed_in": "r²SCAN", "starting_structure": "a calculated one from the Materials Project"}, "values": {"trapping_energy_eV": 0.0}, "ground_state": {"method": "r²SCAN", "program": "our DFT code", "energy_above_hull_meV_per_atom": 18, "magnetic_order": "none"}, "notes_on_the_results": {"notes": ["The supercell has 96 atoms, and its images lie 11.0 Å apart. In that cell, at one mean-value k-point, away from Γ, VASP relaxed four starting distortions with PBEsol, in which none bound the electron, and then the likeliest of them with r²SCAN. In r²SCAN, at that k-point, the undistorted cell's lowest empty orbital is 35% on S, 23% on Sn, 21% on Se and 16% on Cu, counting only what lies within spheres about the atoms, which would miss much of it if it is s-like.", "No self-trapped electron was found. Held on and around one Sn (one with 2 S and 2 Se neighbours), it costs 0.54 eV more than a free electron at the conduction-band bottom, and is on the verge of spreading out. So the trapping energy is given as 0. A large polaron, wider than the cell, isn't ruled out.", "A starting distortion around a single atom was calculated for Sn and Cu, and for no other element. A lower state may have been missed, since the starting structures covered two of the three sites of Sn and two of the three sites of Cu.", "The remaining notes are on the crystal's structure and ground state.", "The ground state's band edges weren't searched for again with spin–orbit coupling, so its gap with that may be too wide."]}, "run_times": {"this_property": ["Our DFT code, r²SCAN single point (24 atoms, 24 k-points): 33 s on 4 vCPUs (AMD EPYC).", "Our DFT code, r²SCAN DFPT permittivity and Born charges with their ground state (24 atoms, 18 k-points): 13 min on 16 vCPUs (AMD EPYC).", "Our DFT code, r²SCAN DFPT Γ-point phonons with their ground state (24 atoms, 18 k-points): 2.9 h on 16 vCPUs (AMD EPYC).", "pydefect, finite-size charge corrections, 3 runs: 4 to 6 s each on 4 vCPUs (AMD EPYC), summing to 14 s."]}}